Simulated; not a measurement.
{"series": "Reduction of Cu(III) with 3 × L, at a net charge of 0, to Cu(II), with no proton", "what_changes": "the ligand L", "about": "These values are gathered from the members' own records, and the series may have further members that aren't given here. A pair of members is compared in the methods that have both. The methods disagree on it if two put it in opposite orders, each by more than any stated margin, and it's otherwise too close to tell if one is within that margin. Signs are counted likewise. A percentage is null where the mean size is within the margin. Agreement between methods doesn't show that they're right.", "quantities": [{"quantity": "standard potential against the hydrogen electrode, in V, with 12 outer waters", "methods_and_checks": ["Single points in def2-TZVPD and SMD water, with any CCSD(T) in a local approximation (DLPNO) and near its basis limit, on B3LYP-D4's structures and vibrations of the lowest forms that a learned potential proposed, at 25 °C. Any CCSD(T) has ωB97M-V's outer waters. All methods share their arrangements, which scatter by about 6 kJ/mol a solute, so small differences between members may be chance. Against 76 potentials that were measured, or follow from measured constants, ωB97M-V's values with 12 outer waters were 0.20 V off on average (34% of their mean size), with a mean error of +0.12. The other methods' average misses were: PBE0-D3(BJ) 0.19, r²SCAN-D4 0.31, CCSD(T) 0.08 (on 12). Between like-charged cases that differ only in the ion or the ligand, the 104 changes were off by 35% of their measured mean size, and 96% of the 83 of 0.2 V or more had the right sign. Within one oxidation state, the 46 changes were off by 14% of their measured mean size, and 100% of the 35 of 0.2 V or more had the right sign. The check of ωB97M-V, whose marks were 0.3 V, 50% and 85%, was passed."], "members": [{"member": "fluoride", "note": "[CuF₃(H₂O)₃] + e⁻ ⇌ [CuF₃(H₂O)₃]⁻.", "ωB97M-V": 2.84, "PBE0-D3(BJ)": 2.75, "r²SCAN-D4": 1.94}, {"member": "peroxide", "note": "[Cu(HO₂)(H₂O₂)(O₂)(H₂O)] + H₂O + e⁻ ⇌ [Cu(HO₂)₃(H₂O)₂]⁻. For a cluster of [Cu(HO₂)(H₂O₂)(O₂)(H₂O)]: Its O₂ has a spin population of 1.4 in ωB97M-V, and so is largely a radical. The centre's oxidation state is only formal. Its record lists a doubt.", "ωB97M-V": 1.01, "PBE0-D3(BJ)": 0.8, "r²SCAN-D4": 0.65}], "agreement": {"margin": 0.05, "all methods": {"on_each_member's_sign": {"agree": 2, "disagree": 0}, "on_each_pair's_order": {"agree": 1, "disagree": 0}}, "PBE0-D3(BJ) against ωB97M-V": {"on_each_member's_sign": {"agree": 2, "disagree": 0}, "on_each_pair's_order": {"agree": 1, "disagree": 0}, "mean_difference": -0.15, "mean_absolute_difference_as_percent_of_the_mean_size": 7.8, "mean_absolute_difference_in_changes_between_members_as_percent_of_their_mean_size": 6.6}, "r²SCAN-D4 against ωB97M-V": {"on_each_member's_sign": {"agree": 2, "disagree": 0}, "on_each_pair's_order": {"agree": 1, "disagree": 0}, "mean_difference": -0.63, "mean_absolute_difference_as_percent_of_the_mean_size": 32.7, "mean_absolute_difference_in_changes_between_members_as_percent_of_their_mean_size": 29.5}}}, {"quantity": "standard potential against the hydrogen electrode, in V, with no outer waters", "methods_and_checks": ["Single points in def2-TZVPD and SMD water, with any CCSD(T) in a local approximation (DLPNO) and near its basis limit, on B3LYP-D4's structures and vibrations of the lowest forms that a learned potential proposed, at 25 °C. Each species' form was chosen by ωB97M-V, allowing for outer waters, and so needn't be its lowest without them, or in another method. Against 76 potentials that were measured, or follow from measured constants, ωB97M-V's values with no outer waters were 0.47 V off on average (83% of their mean size), with a mean error of +0.43. The other methods' average misses were: PBE0-D3(BJ) 0.36, r²SCAN-D4 0.27, LC-ωPBE-D3(BJ) 0.44, CCSD(T) 0.29 (on 12). Between like-charged cases that differ only in the ion or the ligand, the 104 changes were off by 29% of their measured mean size, and 99% of the 83 of 0.2 V or more had the right sign. Within one oxidation state, the 46 changes were off by 18% of their measured mean size, and 100% of the 35 of 0.2 V or more had the right sign. The check of ωB97M-V, whose marks were 0.3 V, 50% and 85%, was missed."], "members": [{"member": "fluoride", "note": "[CuF₃(H₂O)₃] + e⁻ ⇌ [CuF₃(H₂O)]⁻ + 2 H₂O.", "ωB97M-V": 2.66, "PBE0-D3(BJ)": 2.39, "r²SCAN-D4": 1.59, "LC-ωPBE-D3(BJ)": 2.62}, {"member": "peroxide", "note": "[Cu(HO₂)(H₂O₂)(O₂)(H₂O)] + e⁻ ⇌ [Cu(HO₂)₃(H₂O)]⁻. For [Cu(HO₂)(H₂O₂)(O₂)(H₂O)]: Its O₂ has a spin population of 1.2 in ωB97M-V, and so is largely a radical. The centre's oxidation state is only formal. Its record lists a doubt.", "ωB97M-V": 0.64, "PBE0-D3(BJ)": 0.33, "r²SCAN-D4": 0.27, "LC-ωPBE-D3(BJ)": 0.37}], "agreement": {"margin": 0.05, "all methods": {"on_each_member's_sign": {"agree": 2, "disagree": 0}, "on_each_pair's_order": {"agree": 1, "disagree": 0}}, "PBE0-D3(BJ) against ωB97M-V": {"on_each_member's_sign": {"agree": 2, "disagree": 0}, "on_each_pair's_order": {"agree": 1, "disagree": 0}, "mean_difference": -0.29, "mean_absolute_difference_as_percent_of_the_mean_size": 17.6, "mean_absolute_difference_in_changes_between_members_as_percent_of_their_mean_size": 2.0}, "r²SCAN-D4 against ωB97M-V": {"on_each_member's_sign": {"agree": 2, "disagree": 0}, "on_each_pair's_order": {"agree": 1, "disagree": 0}, "mean_difference": -0.72, "mean_absolute_difference_as_percent_of_the_mean_size": 43.6, "mean_absolute_difference_in_changes_between_members_as_percent_of_their_mean_size": 34.7}, "LC-ωPBE-D3(BJ) against ωB97M-V": {"on_each_member's_sign": {"agree": 2, "disagree": 0}, "on_each_pair's_order": {"agree": 1, "disagree": 0}, "mean_difference": -0.155, "mean_absolute_difference_as_percent_of_the_mean_size": 9.4, "mean_absolute_difference_in_changes_between_members_as_percent_of_their_mean_size": 11.4}}}]}